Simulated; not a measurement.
{"formula": "Ag2MgBr4", "space_group": "I-42m", "property": "relaxed structure and formation energy", "method": {"name": "r²SCAN+rVV10", "program": "dft", "known_error": "On compounds with a large volume per atom in our tests, it missed measured formation enthalpies by 0.06 eV per atom and volumes by 1.7% on average. Its competing phases and elements may have used any of our builds. Put on one zero, their energies agreed within 0.13 meV per atom in nine of ten, but about one magnetic run in fifty ended in another state."}, "notes": ["A learned potential took the relaxation's first steps, and DFT finished it. No distortion of lower symmetry was looked for, except any that an order of spins or orbitals brings, so the crystal may be unstable against one.", "The hull is built from a list of measured and predicted phases of these elements, in the same method. Most of those were relaxed by a learned potential and then loosely by DFT, which in a few left the potential's cell as it was.", "In our tests the cohesive energies of 22 transition metals missed by 0.4 eV per atom on average, and a compound carries its elements' errors in proportion.", "The formation energy is relative to fcc Ag, hcp Mg and solid Br₂.", "Our list of phases has no other structure of this formula, so none was compared.", "r²SCAN+rVV10 puts Cu's and Ag's filled d levels too high, so such a compound's gap is typically 1 to 2 eV too narrow, and can close."], "values": {"formation_energy_eV_per_atom": -0.895, "energy_above_hull_meV_per_atom": 87, "cohesive_energy_eV_per_atom": 2.91, "band_gap_eV": 2.59, "gap_is_direct": true, "least_direct_gap_eV": 2.59, "density_g_per_cm3": 4.44, "volume_Å3_per_atom": 29.89, "magnetic_order": "none", "dimensions_of_bonding": 3, "is_polar": false, "nearest_neighbours_Å": {"Mg–Br": 2.51, "Ag–Br": 2.68}, "neighbours": {"Ag": "4 Br at 2.68 Å [AgBr₄ tetrahedron, angles 103 to 113°]", "Mg": "4 Br at 2.51 Å [MgBr₄ tetrahedron, angles 105 to 118°]", "Br": "1 Mg at 2.51 Å and 2 Ag at 2.68 Å"}, "lowest_mixture_of_other_formulas": [{"formula": "AgBr", "space_group": "Fm-3m", "share_of_atoms": 0.571, "formation_energy_eV_per_atom": -0.436, "structure_is_from": "the Materials Project"}, {"formula": "MgBr2", "space_group": "P-3m1", "share_of_atoms": 0.429, "formation_energy_eV_per_atom": -1.71, "structure_is_from": "the Materials Project"}], "energy_above_that_mixture_meV_per_atom": 87}, "structure": {"cell": {"a": 5.948, "c": 11.828}, "sites": [["Ag", "4d", 0, 0.5, 0.25], ["Mg", "2a", 0, 0, 0], ["Br", "8i", 0.2553, 0.2553, 0.1093]], "relaxed_in": "r²SCAN+rVV10", "before_relaxation": {"source": "a calculated one, made by putting other elements into a structure from the Materials Project or the Crystallography Open Database and relaxing it with the learned potential PET-OMat", "space_group": "I-42m", "cell": {"a": 6.376, "c": 11.543}, "sites": [["Ag", "4d", 0, 0.5, 0.25], ["Mg", "2a", 0, 0, 0], ["Br", "8i", 0.2374, 0.2374, 0.1172]]}}, "notes_on_the_results": {"notes": ["Through its 4 Br, Ag shares corners with 4 Ag (Ag–Br–Ag 103°) and 4 Mg. Through its 4 Br, Mg shares corners with 8 Ag.", "No moments survive from a start with parallel spins.", "The band gap is direct, at Γ."]}, "run_times": {"relaxation_and_ground_state": ["The learned potential PET-MAD, first guess at the structure, which DFT may not use (7 atoms): 9 s on 4 vCPUs (AMD EPYC).", "r²SCAN+rVV10 single point, 2 runs (7 atoms): 16 s (200 k-points) and 18 s (75 k-points, spin-polarised) on 4 vCPUs (Intel Xeon).", "r²SCAN+rVV10 relaxation (7 atoms, 75 k-points, 7 steps): 20 s on 4 vCPUs (Intel Xeon).", "r²SCAN+rVV10 single point with band energies, 2 runs (7 atoms, 75 k-points): 11 s (bands at 3 k-points) and 17 s (bands at 49 k-points) on 4 vCPUs (Intel Xeon).", "Together these used 6.1 vCPU-minutes."]}}